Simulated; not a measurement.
{"formula": "LuRhO3", "space_group": "Pnma", "property": "Bader charges", "method": {"name": "r²SCAN, with Bader's analysis of the density", "program": "our DFT code", "known_error": "In our tests on over 100 crystals, our DFT code's and VASP's mean charges of an element differed by 0.01 e in the median, and by about 0.3 e at most, in perchlorates, where our DFT code's match a calculation with all the electrons."}, "notes": ["A Bader charge is not an oxidation state: in a salt it's usually smaller, and in an alloy it also counts how the atoms share the space.", "Our own script averages the atoms' charges, and gives any maximum of the density on a bond between two like atoms of a non-metal or metalloid to those atoms.", "The remaining notes are on the crystal's structure and ground state.", "In our tests on compounds of Rh, Ir, Pd, Pt or Au with oxygen or a halogen, the gap in r²SCAN was typically 30 to 50% narrower than HSE06's, which may itself be too wide."], "structure": {"cell": {"a": 5.687, "b": 7.514, "c": 5.176}, "sites": [["Lu", "4c", 0.0846, 0.25, 0.4688], ["Rh", "4a", 0, 0, 0], ["O", "4c", 0.4426, 0.25, 0.6414], ["O", "8d", 0.1883, 0.5655, 0.6754]], "relaxed_in": "r²SCAN", "starting_structure": "a calculated one from the Materials Project"}, "values": {"mean_charges_e": {"Lu": 2.22, "Rh": 1.31, "O": -1.17}, "mean_basin_volumes_Å3": {"Lu": 11.3, "Rh": 11.5, "O": 10.8}}, "ground_state": {"method": "r²SCAN", "program": "our DFT code", "energy_above_hull_meV_per_atom": 0, "magnetic_order": "none"}, "run_times": {"this_property": ["Our DFT code, r²SCAN single point with Bader charges (20 atoms, 180 k-points): 40 s on 4 vCPUs (AMD EPYC)."]}}